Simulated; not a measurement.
{"title": "On LaF₃(0001), AlCl(CH₃)₂ hands one CH₃ to one La atom, and leaves with one of the surface's halogen atoms", "sort": "barrier of a ligand exchange", "process": "A model of a step in thermal atomic layer etching. Materials and reagents are varied systematically, so this pair needn't be a known or workable etch.", "equation": "F* + AlCl(CH₃)₂ → CH₃* + AlFCl(CH₃)", "notation": "A star marks what is bound to the surface. Each gas is the one written molecule, though some would condense or form dimers, as those of Al and Ga do strongly.", "surface": "LaF₃(0001). The reacting atom is one of the top La atoms, chosen for its low coordination. It starts with 9 F as neighbours, of which no F is terminal. Only paths that hand the ligand to that atom were searched.", "series": [{"series": "On fluorides and fluorinated surfaces, AlCl(CH₃)₂ hands one CH₃ to a metal atom, and leaves with one of the surface's halogen atoms", "what_changes": "the surface", "here": "LaF₃(0001)"}, {"series": "On LaF₃(0001), a reagent hands one CH₃ to one La atom, and leaves with one of the surface's halogen atoms", "what_changes": "the reagent", "here": "AlCl(CH₃)₂"}, {"series": "On LaF₃(0001), a compound of Al hands one CH₃ to one La atom, and leaves with one of the surface's halogen atoms", "what_changes": "the ligands that stay", "here": "AlCl(CH₃)₂"}, {"series": "On LaF₃(0001), AlCl(CH₃)₂ hands one CH₃ after another to one La atom", "what_changes": "the number that the atom has already", "here": 0}], "method": {"slab": "The slab was cut from the crystal, at r²SCAN+rVV10's lattice, as a stoichiometric and nonpolar one whose ending the learned potential PET-MAD chose. Both its sides were relaxed in r²SCAN+rVV10 before its lowest atoms were held. For this record DFT relaxed all but the 24 held atoms of the slab's 108 (La₂₇F₈₁), in a periodic cell of 12.39 by 12.39 Å at 60° (1.33 nm²) that is 27.5 Å high.", "dft": "Plane-wave PAW DFT, with a cutoff of 570 eV (around which the plane waves fade out), the Γ point alone, Gaussian smearing of 0.02 eV and a dipole correction. Each gas is one molecule in a box, at the same cutoff. Structures were converged on r²SCAN+rVV10's own forces, to 0.03 eV/Å unless a doubt says otherwise, by our optimiser, in which a learned potential only chooses the next point. Each energy is then a single point with a search for lower electronic states, magnetic ones included. The values in HSE06-D3(BJ), rev-vdW-DF2, RPBE and ωB97M-V are such single points on r²SCAN+rVV10's structures, and not those methods' own minima or saddles. RPBE has no dispersion term, so can put a state that dispersion binds, as it does a large adsorbed molecule, far too high.", "search": "Paths were searched with the potential PET-MAD (PET-MAD-S 1.6, learned from r²SCAN without spin), with D3(BJ) added. From 32 choices of reacting atoms it relaxed 209 poses with the bonds half made, tried to climb from 40 of them to saddles, and drove the bonds from 20 other starts, and found 20 paths, repeats included. The choices were of these sorts: Al goes to a bridging F of the same La atom; Al goes to a bridging F that isn't bonded to that La atom. 3 of the lowest paths were then tried in DFT. The record gives one that runs downhill from the gas if there is one, and otherwise the lowest, preferring those without side reactions. Each saddle has a negative curvature in DFT, and was followed down on both sides. A lower path, or another reaction altogether, may exist. Any barrier between the gas and the path's start wasn't searched for in DFT. Where a path's products lie above its saddle, it was ranked mostly by their energy in the potential. The potential also searched for deeper bound states, from about 30 starts in which the ligand had already passed. In r²SCAN+rVV10, none had a rise to the products over 0.1 eV above the path's largest.", "zero_point_terms": "They are harmonic, from the vibrations of 13 atoms at and around the reacting bonds, with all the others held.", "warnings": "The optimiser's points go through the program's interface for dynamics, which can warn of a trajectory's energy whenever the search jumps to an unrelated structure. A real change of electronic state at a given structure shows against its single point, and is then listed as a doubt."}, "known_errors": ["This sort missed our check against the temperatures at which chlorosilanes begin to exchange Cl for F on fluoride powders, which tests only an order. Over 14 cases, the path's highest point over the free reagent in r²SCAN+rVV10 put 16 of 22 like pairs (73%) in the measured order, where the mark was 75% and chance gives 50%. No other reagent or sort of surface was tested. Si(CH₃)₄, which doesn't react, lay above SiCl₄ on 5 of the 5 fluorides that have both values, where the mark was 5 of 6. No single step's measured barrier was found.", "A search with twice the effort and another seed led DFT to a highest saddle or a product over 0.1 eV lower in 8 of 28 repeated cases (by up to 1.19 eV), and to another sort of outcome in 3. On bare oxides alone, it found a lower one in 4 of 7. A finer k-mesh changed 14 cases' energies by 0.003 eV on average (0.4% of their mean size), and by at most 0.01.", "Molecules and crystals passed our check of the changes between like cases, against measured or tabulated enthalpies, which include the vibrations that these energies lack. r²SCAN+rVV10's mean errors, with their shares of the enthalpies' mean size, were 0.17 eV (5%) for 19 sublimations of halides, 0.10 eV (9%) for 13 gaseous dimers and adducts, 0.31 eV (33%) for 9 gas reactions that each exchange two to four F for Cl (half of it from InF₃ alone) and 0.33 eV (35%) for 4 reactions that form gaseous acetylacetonates. In the first two groups its values mostly lie above the enthalpies. On r²SCAN+rVV10's structures the four shares were 4, 8, 50 and 52% in HSE06-D3(BJ); 11, 10, 39 and 46% in rev-vdW-DF2; 43, 42, 41 and 53% in RPBE; 4, 5, 35 and 24% in ωB97M-V.", "Energies are electronic ones, extrapolated to no smearing, with no zero-point, thermal or entropy terms and no spin–orbit coupling. They hold for this slab and coverage, and the slab's size wasn't varied for this case."], "doubts": ["Some of these results are doubtful; see the notes after them."], "reacting_bonds": {"site_and_mechanism": "Al goes to a bridging F of the same La atom", "bonds_to_form": ["C115–La27", "Al109–F98"], "bonds_to_break": ["Al109–C115"], "bonds_free_to_break_or_stay": ["F98–La7", "F98–La27"]}, "outcome": "One saddle was found on the path. The step's largest rise is from the adsorbed complex to the products apart.", "values": [{"quantity": "barrier", "definition": "The energy of the saddle less that of the adsorbed complex. The path itself starts 0.08 eV above the latter, and no barrier between those two was calculated.", "eV": {"r²SCAN+rVV10": 2.21, "HSE06-D3(BJ)": 2.25, "rev-vdW-DF2": 2.19, "RPBE": 2.29, "ωB97M-V": 2.26}, "agreement": "The slab's 4 methods with dispersion span 0.07 eV, or 3% of r²SCAN+rVV10's value.", "zero_point_term_to_add_eV": {"r²SCAN+rVV10": -0.03}}, {"quantity": "saddle's energy from the gas", "definition": "The energy of the saddle less that of the reactants apart. It's negative where the saddle lies below the gas's level.", "eV": {"r²SCAN+rVV10": 0.27, "HSE06-D3(BJ)": 0.24, "rev-vdW-DF2": 0.56, "RPBE": 1.63, "ωB97M-V": 0.34}, "agreement": "The slab's 4 methods with dispersion agree on the sign, and span 0.32 eV, or 119% of r²SCAN+rVV10's value. RPBE, without dispersion, has the same sign as r²SCAN+rVV10.", "zero_point_term_to_add_eV": {"r²SCAN+rVV10": 0.02}}, {"quantity": "reverse barrier", "definition": "The energy of the saddle less that of intermediate 1.", "eV": {"r²SCAN+rVV10": 0.26, "HSE06-D3(BJ)": 0.29, "rev-vdW-DF2": 0.29, "RPBE": 0.41, "ωB97M-V": 0.21}, "agreement": "The slab's 4 methods with dispersion span 0.08 eV, or 31% of r²SCAN+rVV10's value.", "zero_point_term_to_add_eV": {"r²SCAN+rVV10": 0.01}}, {"quantity": "largest rise", "definition": "Each method's own largest rise from one state to a later one, between the reactants and the products, among the states that it calculated. In r²SCAN+rVV10 it's from the adsorbed complex to the products apart.", "eV": {"r²SCAN+rVV10": 2.97, "HSE06-D3(BJ)": 3.03, "rev-vdW-DF2": 2.66, "RPBE": 2.29, "ωB97M-V": 2.96}, "agreement": "The slab's 4 methods with dispersion span 0.37 eV, or 12% of r²SCAN+rVV10's value.", "zero_point_term_to_add_eV": {"r²SCAN+rVV10": -0.07}}, {"quantity": "adsorption energy", "definition": "The energy of the adsorbed complex less that of the reactants apart. It's negative where the gas binds. That state is a chemically bound adduct, with Al109–F98 formed. Only places near the reacting sites were searched.", "eV": {"r²SCAN+rVV10": -1.94, "HSE06-D3(BJ)": -2.01, "rev-vdW-DF2": -1.62, "RPBE": -0.65, "ωB97M-V": -1.93}, "agreement": "The slab's 4 methods with dispersion agree on the sign, and span 0.39 eV, or 20% of r²SCAN+rVV10's value. RPBE, without dispersion, has the same sign as r²SCAN+rVV10.", "zero_point_term_to_add_eV": {"r²SCAN+rVV10": 0.06}}, {"quantity": "reaction energy", "definition": "The energy of the products apart less that of the reactants apart. It's negative where the step releases energy. The surface after was relaxed from this path's end, and may not be in its lowest form.", "eV": {"r²SCAN+rVV10": 1.04, "HSE06-D3(BJ)": 1.02, "rev-vdW-DF2": 1.03, "RPBE": 1.2, "ωB97M-V": 1.04}, "agreement": "The slab's 4 methods with dispersion agree on the sign, and span 0.02 eV, or 2% of r²SCAN+rVV10's value. RPBE, without dispersion, has the same sign as r²SCAN+rVV10.", "zero_point_term_to_add_eV": {"r²SCAN+rVV10": -0.02}}, {"quantity": "reaction energy before anything leaves", "definition": "The energy of the path's end less that of the reactants apart.", "eV": {"r²SCAN+rVV10": 0.08, "HSE06-D3(BJ)": 0.01, "rev-vdW-DF2": 0.35, "RPBE": 1.28, "ωB97M-V": 0.24}, "agreement": "The slab's 4 methods with dispersion agree on the sign, and span 0.34 eV. RPBE, without dispersion, has the same sign as r²SCAN+rVV10.", "zero_point_term_to_add_eV": {"r²SCAN+rVV10": 0.02}}, {"quantity": "desorption energy of what leaves", "definition": "The energy of the products apart less that of the path's end. It includes the surface's relaxation afterwards, and no barrier to it was searched for.", "eV": {"r²SCAN+rVV10": 0.96, "HSE06-D3(BJ)": 1.01, "rev-vdW-DF2": 0.68, "RPBE": -0.09, "ωB97M-V": 0.79}, "agreement": "The slab's 4 methods with dispersion agree on the sign, and span 0.33 eV, or 34% of r²SCAN+rVV10's value. RPBE, without dispersion, has the opposite sign to r²SCAN+rVV10.", "zero_point_term_to_add_eV": {"r²SCAN+rVV10": -0.03}}], "rate_constants": {"about": "log₁₀ of rates in s⁻¹ over one saddle at one site, by harmonic transition-state theory. Each takes its method's energies, and r²SCAN+rVV10's quantum vibrations of the atoms that the zero-point terms cover, with those under 50 cm⁻¹ raised to that. The spread is that of the methods with dispersion. It isn't the whole error, since tunnelling, other paths, anharmonic motion and the other atoms' entropy are left out. None is given where a barrier is too low for the theory, or from a molecule that the method binds by under 3kT. They haven't been checked against measurements, and aren't rates of growth or etching.", "tables": [{"of": "From the gas over the saddle. It's for a free site and an ideal gas at 1 Torr, and holds while adsorbed molecules mostly desorb again. None is given where they would mostly fill the site. The products lie above this saddle, so the whole step can be far slower.", "rates": [{"celsius": 350, "log10_per_second": {"r²SCAN+rVV10": null, "HSE06-D3(BJ)": null, "rev-vdW-DF2": -6.0, "RPBE": -14.6, "ωB97M-V": null}}]}, {"of": "From the adsorbed complex over the saddle. The molecule can desorb instead, so this doesn't rank gases by how readily they react. The products lie above this saddle, so the whole step can be far slower.", "rates": [{"celsius": 150, "log10_per_second": {"r²SCAN+rVV10": -14.0, "HSE06-D3(BJ)": -14.5, "rev-vdW-DF2": -13.7, "RPBE": -14.9, "ωB97M-V": -14.6}, "spread_in_decades": 0.9}, {"celsius": 250, "log10_per_second": {"r²SCAN+rVV10": -9.0, "HSE06-D3(BJ)": -9.4, "rev-vdW-DF2": -8.8, "RPBE": -9.7, "ωB97M-V": -9.5}, "spread_in_decades": 0.7}, {"celsius": 350, "log10_per_second": {"r²SCAN+rVV10": -5.6, "HSE06-D3(BJ)": -6.0, "rev-vdW-DF2": -5.4, "RPBE": -6.3, "ωB97M-V": -6.1}, "spread_in_decades": 0.7}]}, {"of": "Backwards from intermediate 1 over the saddle. The molecule can desorb instead, so this doesn't rank gases by how readily they react.", "rates": [{"celsius": 150, "log10_per_second": {"r²SCAN+rVV10": 8.6, "HSE06-D3(BJ)": 8.2, "rev-vdW-DF2": 8.2, "RPBE": null, "ωB97M-V": 9.2}, "spread_in_decades": 1.0}, {"celsius": 250, "log10_per_second": {"r²SCAN+rVV10": 9.2, "HSE06-D3(BJ)": 8.8, "rev-vdW-DF2": 8.8, "RPBE": null, "ωB97M-V": 9.7}, "spread_in_decades": 0.9}, {"celsius": 350, "log10_per_second": {"r²SCAN+rVV10": 9.6, "HSE06-D3(BJ)": 9.3, "rev-vdW-DF2": 9.3, "RPBE": null, "ωB97M-V": 10.0}, "spread_in_decades": 0.7}]}]}, "notes": ["Where two minima follow each other on the path, the saddle between them wasn't located. They can differ in conformation or in bonding.", "The potential also found a route to the products apart with no saddle, whose top it puts at +1.0 eV, so the gas may be able to leave without crossing this one.", "The bond Al109–F98 is already made at the path's start, so the reagent is chemically bound there, and any barrier to that bond's forming is unknown."], "states": {"about": "All of these are r²SCAN+rVV10's, unless a key names another method. An atom's number is its place in the cell, and a bonded neighbour is any atom within about 1.3 times the sum of the covalent radii, which at a saddle can be a mere contact. Energies count from the surface before the step, with any arriving gas far away. An imaginary wavenumber is from DFT's curvature along a direction that the optimiser's model gave, so its size is a lower limit. Stiff vibrations are the harmonic ones above 1300 cm⁻¹, of the atoms around the reacting bonds alone. A slab's gap and edges are those of the whole thin slab at its k-points, surface states and underside included, so they aren't the material's own. Where a molecule has no bound empty level, its LUMO is a state of its box. The dipole is the whole cell's, and is positive where its positive end is on top.", "in_order": [{"state": "the surface before the step", "is": "a minimum", "lengths_Å": {"F98–La7": 2.42, "F98–La27": 2.37}, "bonded_neighbours_Å": {"La7": "9 F at 2.37 to 2.97", "La27": "9 F at 2.37 to 2.97", "F98": "La27 2.37, La7 2.42"}, "bader_charges_e": {"La7": 2.39, "La27": 2.39, "F98": -0.79}, "gap_eV": {"r²SCAN+rVV10": 6.93, "HSE06-D3(BJ)": 9.03}, "band_edges_from_the_vacuum_eV": {"r²SCAN+rVV10": {"highest_filled": -8.97, "lowest_empty": -2.04}, "HSE06-D3(BJ)": {"highest_filled": -10.03, "lowest_empty": -1.0}}, "dipole_e_Å": 0.01}, {"state": "the arriving gas", "is": "a molecule of AlC₂H₆Cl", "lengths_Å": {"Al109–C115": 1.94}, "bonded_neighbours_Å": {"Al109": "C115 1.94, C111 1.94, Cl110 2.11", "C115": "H116 1.09, H117 1.09, H118 1.09, Al109 1.94"}, "bader_charges_e": {"Al109": 2.36, "C115": -0.77}, "homo_lumo_gap_eV": {"r²SCAN+rVV10": 5.82, "HSE06-D3(BJ)": 6.49}}, {"state": "the adsorbed complex", "is": "a minimum off the path, the lowest that was found with the gas whole, which may lie at another site", "energy_eV": -1.94, "lengths_Å": {"Al109–C115": 1.94, "Al109–F98": 1.8, "Cl110–La19": 3.03}, "bonded_neighbours_Å": {"La19": "9 F at 2.39 to 3.07, Cl110 3.03", "F98": "Al109 1.80, La7 2.54, La27 2.57", "Al109": "F98 1.80, C115 1.94, C111 1.96, Cl110 2.21", "Cl110": "Al109 2.21, La19 3.03", "C115": "H116 1.09, H117 1.09, H118 1.10, Al109 1.94"}, "bader_charges_e": {"La19": 2.38, "F98": -0.89, "Al109": 2.44, "Cl110": -0.82, "C115": -0.74, "sum over the atoms from the gas": 0.09}, "gap_eV": {"r²SCAN+rVV10": 4.3, "HSE06-D3(BJ)": 6.08}, "dipole_e_Å": -0.23, "other_bonds_since_the_reactants": "La19–Cl110 formed"}, {"state": "the path's start", "is": "a minimum", "energy_eV": -1.86, "lengths_Å": {"C115–La27": 4.33, "Al109–F98": 1.81, "Al109–C115": 1.94, "F98–La7": 2.63, "F98–La27": 2.52}, "other_bonds_since_the_reactants": "La7–Cl110 formed"}, {"state": "the saddle", "is": "a saddle", "energy_eV": 0.27, "lengths_Å": {"C115–La27": 2.6, "Al109–F98": 1.75, "Al109–C115": 2.84, "F98–La7": 2.41, "F98–La27": 2.58}, "angles_deg": {"Al109–C115–La27": 89, "F98–La27–C115": 63, "C115–Al109–F98": 67, "La7–F98–Al109": 113, "La27–F98–Al109": 124}, "imaginary_wavenumber_per_cm": 155, "bonded_neighbours_Å": {"La7": "9 F at 2.34 to 2.71", "La27": "9 F at 2.45 to 3.06, C115 2.60", "F98": "Al109 1.75, La7 2.41, La27 2.58", "Al109": "F98 1.75, F66 1.90, C111 1.94, Cl110 2.11", "C115": "H116 1.10, H117 1.11, H118 1.11, La27 2.60"}, "bader_charges_e": {"La7": 2.38, "La27": 2.3, "F98": -0.88, "Al109": 2.49, "C115": -0.49}, "gap_eV": {"r²SCAN+rVV10": 2.77, "HSE06-D3(BJ)": 4.52}, "dipole_e_Å": -0.34, "other_bonds_since_the_reactants": "La3–F94, La14–F96, La15–F99, La19–C111 and F66–Al109 formed, and La3–F66 parted"}, {"state": "intermediate 1", "is": "a minimum", "energy_eV": 0.01, "lengths_Å": {"C115–La27": 2.49, "Al109–F98": 1.74, "Al109–C115": 3.81, "F98–La7": 2.58, "F98–La27": 2.73}, "bonded_neighbours_Å": {"La7": "9 F at 2.36 to 2.83, Cl110 3.43", "La27": "8 F at 2.44 to 2.84, C115 2.49", "F98": "Al109 1.74, La7 2.58, La27 2.73", "Al109": "F98 1.74, F66 1.81, C111 1.92, Cl110 2.11", "C115": "H117 1.10, H118 1.10, H116 1.10, La27 2.49"}, "bader_charges_e": {"La7": 2.37, "La27": 2.26, "F98": -0.88, "Al109": 2.49, "C115": -0.45}, "gap_eV": {"r²SCAN+rVV10": 2.35, "HSE06-D3(BJ)": 4.1}, "dipole_e_Å": -0.22, "other_bonds_since_the_reactants": "La3–F94, La7–Cl110, La14–F96, La15–F99 and F66–Al109 formed"}, {"state": "the path's end", "is": "a minimum", "energy_eV": 0.08, "lengths_Å": {"C115–La27": 2.48, "Al109–F98": 1.75, "Al109–C115": 3.79, "F98–La7": 2.6, "F98–La27": 2.75}, "bonded_neighbours_Å": {"La7": "9 F at 2.35 to 2.89, Cl110 3.34", "La27": "9 F at 2.42 to 3.01, C115 2.48", "F98": "Al109 1.75, La7 2.60, La27 2.75", "Al109": "F98 1.75, F66 1.80, C111 1.92, Cl110 2.12", "C115": "H117 1.10, H116 1.10, H118 1.10, La27 2.48"}, "bader_charges_e": {"La7": 2.37, "La27": 2.25, "F98": -0.88, "Al109": 2.49, "C115": -0.45}, "gap_eV": {"r²SCAN+rVV10": 2.34, "HSE06-D3(BJ)": 4.04}, "dipole_e_Å": -0.29, "other_bonds_since_the_reactants": "La7–Cl110 and F66–Al109 formed"}, {"state": "the surface after the step", "is": "a minimum", "lengths_Å": {"C115–La27": 2.76}, "stiff_vibrations_per_cm": [1408, 1448, 2908, 2959, 2980], "bonded_neighbours_Å": {"La7": "8 F at 2.39 to 2.91, C115 2.82", "La27": "8 F at 2.39 to 2.85, H117 2.68, C115 2.76", "C115": "H116 1.10, H118 1.10, H117 1.11, La27 2.76, La7 2.82"}, "bader_charges_e": {"La7": 2.34, "La27": 2.33, "C115": -0.48}, "gap_eV": {"r²SCAN+rVV10": 3.98, "HSE06-D3(BJ)": 5.56}, "band_edges_from_the_vacuum_eV": {"r²SCAN+rVV10": {"highest_filled": -6.08, "lowest_empty": -2.1}, "HSE06-D3(BJ)": {"highest_filled": -6.63, "lowest_empty": -1.07}}, "dipole_e_Å": -0.04, "other_bonds_since_the_reactants": "La7–C115 and La27–H117 formed"}, {"state": "the leaving gas", "is": "a molecule of AlCH₃ClF", "lengths_Å": {"Al109–F98": 1.64}, "stiff_vibrations_per_cm": [1444, 1445, 3035, 3101, 3123], "bonded_neighbours_Å": {"F98": "Al109 1.64", "Al109": "F98 1.64, C111 1.92, Cl110 2.09"}, "bader_charges_e": {"F98": -0.89, "Al109": 2.44}, "homo_lumo_gap_eV": {"r²SCAN+rVV10": 6.89, "HSE06-D3(BJ)": 7.41}}]}, "structures": {"about": "Positions in Å of the reacting groups and the atoms that hold them, with the vacuum along +z. The minima and saddles are r²SCAN+rVV10's. The slab is periodic in its plane, so two bonded atoms may be printed a cell apart.", "the path's start": "La7 6.12 -1.23 14.52; La19 8.35 2.44 14.51; La27 4.05 2.32 14.41; F66 8.24 -0.01 14.85; F98 5.64 0.99 15.85; Al109 6.12 0.91 17.59; Cl110 6.66 -1.23 17.52; C111 7.74 2.02 17.70; H112 7.61 3.05 17.34; H113 8.01 2.14 18.75; H114 8.64 1.59 17.24; C115 4.52 1.33 18.60; H116 4.20 2.37 18.44; H117 3.68 0.69 18.31; H118 4.66 1.21 19.68", "the saddle": "La7 5.94 -1.30 14.34; La19 8.37 2.45 14.46; La27 4.04 2.34 14.69; F66 7.82 0.16 15.65; F98 5.41 0.50 15.85; Al109 6.67 0.82 17.02; Cl110 6.51 -0.85 18.31; C111 7.69 2.38 17.54; H112 7.38 3.35 17.15; H113 7.51 2.44 18.62; H114 8.78 2.29 17.44; C115 4.50 2.64 17.24; H116 4.79 3.67 17.47; H117 3.41 2.59 17.43; H118 4.90 2.04 18.08", "the path's end": "La7 5.98 -1.26 14.39; La19 8.40 2.50 14.41; La27 4.01 2.44 14.86; F66 8.28 0.02 15.58; F98 5.98 0.84 15.92; Al109 7.27 0.41 17.02; Cl110 6.67 -1.52 17.65; C111 8.02 1.87 18.02; H112 8.09 2.81 17.47; H113 7.39 2.08 18.88; H114 9.03 1.64 18.38; C115 4.29 2.72 17.31; H116 5.24 3.18 17.60; H117 3.50 3.37 17.71; H118 4.20 1.76 17.83"}, "notes_on_the_results": {"doubts": ["DFT also converged a saddle 1.79 eV lower, on a proposed path that it didn't follow. That may belong to only a part of the step or lead to a poorer product, or the barrier may be that much lower."]}, "run_times": ["search for a molecule's low forms with the learned potential OrbMol-v2, 2 runs (7 to 10 atoms): 16 to 21 s each on 8 vCPUs (AMD EPYC).", "search for the step's paths with the learned potential PET-MAD and D3(BJ) (118 atoms): 3,495 s on 16 vCPUs (Intel Xeon).", "r²SCAN+rVV10 relaxation, with the learned potential PET-MAD choosing the steps, 8 runs (108 to 118 atoms): 36 to 193 s each on 16 vCPUs (AMD EPYC).", "r²SCAN+rVV10 single point, with a search for lower electronic states, 12 runs (108 to 118 atoms): 63 to 195 s each on 16 vCPUs (AMD EPYC, Intel Xeon).", "r²SCAN+rVV10 relaxation of a molecule in the DFT code, with the learned potential PET-MAD choosing the steps, 3 runs (7 to 10 atoms): 19 to 35 s each on 8 vCPUs (AMD EPYC).", "r²SCAN+rVV10 single point of a molecule in the DFT code, with a search for lower electronic states, 5 runs (7 to 10 atoms): 25 to 54 s each on 8 vCPUs (AMD EPYC).", "r²SCAN+rVV10 search for saddles and their ends in the DFT code, with the learned potential PET-MAD choosing the steps (118 atoms): 2,377 s on 16 vCPUs (AMD EPYC).", "rev-vdW-DF2 single point of a molecule in the DFT code, with a search for lower electronic states, 4 runs (7 to 10 atoms): 18 to 37 s each on 8 vCPUs (AMD EPYC).", "RPBE single point of a molecule in the DFT code, with a search for lower electronic states, 4 runs (7 to 10 atoms): 11 to 24 s each on 8 vCPUs (AMD EPYC).", "HSE06-D3(BJ) single point of a molecule in the DFT code, with a search for lower electronic states, 4 runs (7 to 10 atoms): 30 to 42 s each on 8 vCPUs (AMD EPYC).", "ωB97M-V single point of a molecule in the DFT code, with a search for lower electronic states, 2 runs (7 to 10 atoms): 50 to 89 s each on 8 vCPUs (AMD EPYC).", "rev-vdW-DF2 single point, with a search for lower electronic states, 4 runs (108 to 118 atoms): 46 to 240 s each on 16 vCPUs (AMD EPYC, Intel Xeon).", "RPBE single point, with a search for lower electronic states, 4 runs (108 to 118 atoms): 44 to 116 s each on 16 vCPUs (AMD EPYC, Intel Xeon).", "HSE06-D3(BJ) single point, with a search for lower electronic states, 2 runs (108 to 111 atoms): 15 to 27 s each on one H200.", "ωB97M-V single point, with a search for lower electronic states, 3 runs (108 to 111 atoms): 28 to 39 s each on one H200.", "rev-vdW-DF2 single points on 4 structures in the DFT code, with a search for lower electronic states (118 atoms): 301 s on 16 vCPUs (AMD EPYC).", "RPBE single points on 4 structures in the DFT code, with a search for lower electronic states (118 atoms): 226 s on 16 vCPUs (AMD EPYC).", "HSE06-D3(BJ) single points on 4 structures in the DFT code, with a search for lower electronic states (118 atoms): 67 s on one H200.", "ωB97M-V single points on 4 structures in the DFT code, with a search for lower electronic states (118 atoms): 137 s on one H200.", "r²SCAN+rVV10 force constants by finite differences in the DFT code, 6 runs (108 to 118 atoms): 241 to 1,880 s each on 16 vCPUs (AMD EPYC, Intel Xeon).", "r²SCAN+rVV10 force constants by finite differences in the DFT code, 2 runs (7 to 10 atoms): 196 to 241 s each on 8 vCPUs (AMD EPYC).", "HSE06-D3(BJ) single point, with a search for lower electronic states (118 atoms): 569 s on 16 vCPUs (Intel Xeon).", "ωB97M-V single point, with a search for lower electronic states (118 atoms): 1,338 s on 16 vCPUs (AMD EPYC).", "search for bound states with the learned potential PET-MAD and D3(BJ) (118 atoms): 301 s on 16 vCPUs (AMD EPYC).", "HSE06-D3(BJ) single point, with a search for lower electronic states (108 atoms): 15 s on one H100.", "search for low forms with the learned potential PET-MAD and D3(BJ) (111 atoms): 1,431 s on 16 vCPUs (AMD EPYC).", "r²SCAN+rVV10 relaxation of a molecule in the DFT code, with the learned potential OrbMol-v2 choosing the steps, 2 runs (7 to 10 atoms): 19 to 20 s each on 16 vCPUs (AMD EPYC).", "a run of the DFT code that needed more memory, 2 runs (7 to 10 atoms): 33 to 47 s each on 8 vCPUs (AMD EPYC).", "ωB97M-V single point of a molecule in the DFT code, with a search for lower electronic states, 2 runs (7 to 10 atoms): 16 to 17 s each on one H200."]}